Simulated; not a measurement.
{"material": "amorphous SiO₂/largely crystalline HfO₂ with an oxide layer of 75% Mo and 25% Ge", "family": "dipole layers between amorphous silica and largely crystalline hafnia", "design": {"dopant": "Ge", "codopant": "Mo", "share": 75}, "added_cations_1e14_per_cm2": {"Ge": 1.81, "Mo": 5.44}, "method": "Learned potentials made this structure. NEP89 quenched the two films, and PET-MAD relaxed them, and then, with every mass set to 25 u, melted the middle of the stack at 5000 K, held it at 3200 K for 4.5 ps, cooled it to 1400 K in 9 ps and then to 100 K, and relaxed it. r²SCAN at 500 eV (PAW, Γ point, dipole correction) then relaxed it for up to 12 steps, towards 0.12 eV/Å. Atoms tagged 0 stayed where the potentials put them, and those tagged 2 moved as one body. The undoped stacks' and crystalline oxides' values were calculated beforehand in the DFT code, with the same PAW files. A threshold shift is the vacuum step of a blank, which is the same stack with a layer of HfO₂, less this stack's.", "check_against_measurements": "This method missed its check: for six elements, differences between mean shifts were 0.32 V off, where 0.25 was allowed and predicting no change gives 0.44. That supports a large change's direction, and not its size. The other quantities are unchecked. No measured shift was compared for Ge. No measured shift was compared for Mo.", "limits": "There is no silicon channel, gate metal or fixed charge, and the layer was put at the interface by hand. The potentials have no explicit long-range electrostatics. PET-MAD's energies favour large dipoles more than r²SCAN's do, so it probably exaggerates differences between layers. The slab's free faces can set its gap. The melt's height is fixed by an assumed volume for each oxide, which the added thickness mostly repeats.", "note": "This is one small glass. Its step scatters from glass to glass by 0.6 to 1.2 V, depending on the layer, so only the mean of many is a prediction. A state's shares are as the DFT code divides it among the atoms, and another division would give other shares.", "zero_of_the_shifts": "The blank only adds HfO₂ to HfO₂, which should shift nothing, yet its vacuum step lies 0.26 ± 0.05 V from that of the stack with no layer, for an unknown cause. So the zero of these shifts is unsure by about that much, and those from the blank were mostly more negative than the measured ones. This layer's mean shift is negative from the blank and positive from the stack with no layer, so the calculation doesn't show which way it moves a threshold.", "threshold_shift_of_all_cells_V": {"mean": -0.179, "standard_error": 0.084, "cells": 123, "mean_from_the_stack_with_no_layer": 0.086}, "r2SCAN": {"vacuum_step_hafnia_less_silica_eV": -1.31, "slab_gap_eV": 1.991, "highest_filled_state_shares": {"O": 0.92, "Si": 0.0, "Hf": 0.05, "Mo": 0.03, "Ge": 0.0}, "lowest_empty_state_shares": {"O": 0.34, "Si": 0.0, "Hf": 0.03, "Mo": 0.62, "Ge": 0.0}, "threshold_shift_V": -0.283, "largest_force_left_eV_per_angstrom": 0.098, "dopants": {"Ge": {"effective_coordination_number": 3.98, "oxygen_bond_angstrom": 1.755, "share_of_its_oxygens_on_Si": 0.43, "share_of_its_oxygens_on_Hf": 0.14}, "Mo": {"effective_coordination_number": 4.42, "oxygen_bond_angstrom": 1.823, "share_of_its_oxygens_on_Si": 0.04, "share_of_its_oxygens_on_Hf": 0.67}}, "Si_O_Si_bridges": 46, "oxygens_on_one_Si": 4, "O_O_bonds": 0}, "structure_from_the_learned_potentials": {"cell_angstrom": [10.5, 10.5, 31.0], "elements": "O O O Si O O Si O O Si Si Si O O Si Si O Si O Si O Si Si Si O O Si O Si O O O Si Si O O Si O O Si O O Si O O O O O O O O O O Si O Si Si O O Si O O O O O O O O Si O O O O O O O Hf Hf Hf Hf Hf Hf O Hf O Hf O O O O Hf O Hf O O O Hf O O Hf O O O O O O Hf Hf O O O O Hf Hf O O O O O O O O O O Hf O O O O O Hf Hf Hf Hf O Hf O Hf O O O O O Hf O Mo Mo O O O O O O Ge O O O O Mo O O Mo O Mo Mo O O O O O O O O Ge", "tags": "100100001000001110111101111100100010100001000010111100110001100001110101211222212111111212221122221122111111212121212111212221212211222212121221111111111111111111111111111111", "positions_angstrom": [[1.232, 10.401, 13.039], [1.394, 6.51, 7.753], [8.62, 4.161, 5.496], [0.532, 6.172, 11.15], [8.257, 10.079, 9.036], [5.277, 7.773, 5.968], [3.845, 8.242, 6.536], [9.301, 0.424, 6.934], [5.053, 8.374, 10.468], [4.896, 7.31, 9.246], [1.675, 0.043, 9.122], [8.517, 4.153, 8.624], [9.757, 8.275, 7.667], [2.667, 0.768, 8.084], [8.382, 10.101, 10.702], [6.91, 2.203, 11.37], [5.619, 2.346, 12.33], [6.628, 7.547, 6.822], [4.443, 5.89, 9.891], [2.606, 0.095, 12.193], [4.03, 2.177, 10.223], [7.647, 7.614, 12.548], [4.367, 3.67, 6.539], [4.708, 8.236, 12.062], [9.755, 0.204, 11.388], [8.041, 4.934, 9.912], [8.493, 4.754, 11.442], [0.417, 6.912, 12.611], [2.022, 5.938, 6.371], [6.277, 7.185, 8.388], [8.182, 8.614, 11.374], [3.202, 4.806, 6.404], [3.911, 0.792, 7.074], [8.727, 9.536, 7.585], [6.519, 2.606, 9.845], [3.847, 7.892, 8.14], [10.226, 0.498, 12.931], [3.892, 2.138, 6.116], [4.679, 3.568, 8.128], [0.535, 7.675, 8.474], [0.061, 2.708, 6.665], [7.754, 6.043, 12.121], [7.195, 4.681, 6.166], [7.486, 8.92, 6.754], [1.434, 8.998, 8.718], [0.747, 5.16, 5.654], [9.014, 0.338, 16.615], [3.81, 9.864, 6.293], [0.054, 7.135, 9.939], [7.281, 0.631, 11.309], [6.127, 8.102, 12.878], [3.118, 1.599, 12.569], [7.202, 4.192, 7.704], [10.064, 4.243, 6.316], [8.014, 3.268, 11.901], [3.57, 5.618, 11.246], [5.148, 2.332, 9.056], [7.341, 6.294, 6.105], [0.371, 0.977, 8.92], [4.113, 2.598, 11.787], [2.236, 0.024, 10.625], [2.702, 7.331, 5.781], [9.688, 4.899, 7.767], [8.979, 2.593, 8.74], [5.714, 4.137, 5.688], [2.024, 5.704, 10.834], [3.808, 4.179, 11.932], [6.962, 9.421, 15.622], [9.943, 1.676, 7.789], [3.934, 6.826, 12.251], [5.21, 1.019, 8.07], [3.76, 9.477, 12.524], [9.966, 0.828, 25.504], [1.829, 7.667, 17.077], [9.863, 1.925, 21.574], [1.217, 3.221, 23.488], [2.969, 4.638, 23.969], [1.217, 1.975, 25.076], [8.222, 7.22, 25.079], [4.662, 8.043, 21.413], [6.469, 4.639, 23.969], [8.148, 2.941, 21.244], [4.858, 4.055, 19.682], [8.189, 8.144, 21.462], [7.964, 6.798, 19.627], [4.456, 2.403, 18.286], [6.643, 9.741, 21.82], [8.228, 8.469, 23.497], [6.048, 3.189, 17.43], [1.218, 5.748, 23.689], [9.97, 9.884, 23.982], [1.22, 8.47, 23.496], [9.868, 5.484, 19.9], [4.823, 7.698, 17.075], [9.973, 8.516, 25.458], [2.968, 8.518, 25.452], [8.218, 1.973, 25.074], [2.966, 3.271, 25.444], [3.066, 0.751, 18.111], [7.789, 3.972, 17.49], [9.967, 3.269, 25.449], [4.717, 0.5, 23.685], [10.059, 9.64, 21.892], [9.801, 4.416, 21.771], [8.457, 9.493, 19.951], [2.898, 7.097, 21.282], [2.908, 0.077, 20.028], [10.065, 0.403, 20.22], [4.72, 5.752, 23.681], [0.342, 1.385, 18.335], [6.466, 3.27, 25.44], [6.291, 1.927, 21.244], [2.966, 9.886, 23.978], [6.697, 0.085, 19.983], [2.973, 6.076, 25.497], [10.003, 7.039, 21.317], [8.22, 0.496, 23.69], [8.344, 4.059, 19.519], [4.702, 9.522, 20.009], [0.602, 3.099, 15.935], [2.968, 0.83, 25.5], [10.452, 8.669, 15.816], [1.216, 0.498, 23.691], [4.715, 3.226, 23.486], [6.468, 9.887, 23.978], [6.357, 4.282, 21.811], [6.47, 6.076, 25.496], [4.087, 1.82, 20.308], [8.224, 3.221, 23.488], [8.221, 5.749, 23.685], [1.073, 3.183, 21.368], [5.501, 9.717, 16.879], [4.716, 1.976, 25.07], [4.721, 7.222, 25.076], [9.969, 6.074, 25.502], [9.97, 4.636, 23.974], [0.95, 4.349, 19.789], [1.22, 7.221, 25.08], [0.275, 6.195, 15.509], [6.471, 8.518, 25.449], [2.921, 9.609, 21.894], [4.719, 8.474, 23.493], [6.466, 0.829, 25.498], [1.239, 8.189, 21.413], [0.261, 7.149, 18.862], [4.852, 3.31, 21.272], [1.495, 1.823, 17.034], [6.459, 7.21, 21.743], [3.234, 6.874, 14.769], [2.939, 3.046, 17.198], [3.115, 3.9, 21.779], [8.427, 3.158, 15.814], [9.527, 5.421, 17.632], [9.805, 3.206, 14.753], [8.66, 7.867, 17.062], [10.106, 4.856, 11.285], [1.193, 9.472, 19.83], [6.835, 5.767, 17.279], [3.278, 7.894, 16.096], [9.501, 4.674, 13.791], [1.536, 1.405, 20.673], [6.588, 7.042, 18.515], [8.584, 7.539, 13.942], [8.858, 9.512, 15.604], [10.282, 7.067, 17.147], [3.808, 9.601, 15.707], [1.558, 0.59, 15.9], [10.114, 2.027, 13.475], [5.236, 6.757, 19.54], [8.239, 1.431, 19.782], [5.744, 0.746, 18.138], [9.183, 10.185, 13.912], [6.621, 8.873, 18.378], [9.97, 6.363, 13.98]]}, "structure_after_r2SCAN": {"cell_angstrom": [10.5, 10.5, 31.0], "elements": "O O O Si O O Si O O Si Si Si O O Si Si O Si O Si O Si Si Si O O Si O Si O O O Si Si O O Si O O Si O O Si O O O O O O O O O O Si O Si Si O O Si O O O O O O O O Si O O O O O O O Hf Hf Hf Hf Hf Hf O Hf O Hf O O O O Hf O Hf O O O Hf O O Hf O O O O O O Hf Hf O O O O Hf Hf O O O O O O O O O O Hf O O O O O Hf Hf Hf Hf O Hf O Hf O O O O O Hf O Mo Mo O O O O O O Ge O O O O Mo O O Mo O Mo Mo O O O O O O O O Ge", "tags": "100100001000001110111101111100100010100001000010111100110001100001110101211222212111111212221122221122111111212121212111212221212211222212121221111111111111111111111111111111", "positions_angstrom": [[1.214, 10.41, 13.029], [1.394, 6.51, 7.753], [8.62, 4.161, 5.496], [0.525, 6.16, 11.113], [8.257, 10.079, 9.036], [5.277, 7.773, 5.968], [3.845, 8.242, 6.536], [9.301, 0.424, 6.934], [5.035, 8.387, 10.456], [4.896, 7.31, 9.246], [1.675, 0.043, 9.122], [8.517, 4.153, 8.624], [9.757, 8.275, 7.667], [2.667, 0.768, 8.084], [8.374, 10.122, 10.696], [6.899, 2.221, 11.373], [5.606, 2.349, 12.334], [6.628, 7.547, 6.822], [4.448, 5.888, 9.883], [2.588, 0.106, 12.192], [4.032, 2.175, 10.222], [7.614, 7.643, 12.516], [4.367, 3.67, 6.539], [4.678, 8.242, 12.043], [9.743, 0.22, 11.385], [8.037, 4.936, 9.907], [8.478, 4.775, 11.442], [0.42, 6.946, 12.542], [2.022, 5.938, 6.371], [6.277, 7.185, 8.388], [8.147, 8.639, 11.347], [3.202, 4.806, 6.404], [3.911, 0.792, 7.074], [8.727, 9.536, 7.585], [6.514, 2.62, 9.848], [3.847, 7.892, 8.14], [10.222, 0.543, 12.92], [3.892, 2.138, 6.116], [4.679, 3.568, 8.128], [0.535, 7.675, 8.474], [0.061, 2.708, 6.665], [7.728, 6.077, 12.083], [7.195, 4.681, 6.166], [7.486, 8.92, 6.754], [1.434, 8.998, 8.718], [0.747, 5.16, 5.654], [8.876, 0.499, 16.627], [3.81, 9.864, 6.293], [0.034, 7.122, 9.914], [7.277, 0.653, 11.31], [6.092, 8.11, 12.861], [3.108, 1.605, 12.567], [7.202, 4.192, 7.704], [10.064, 4.243, 6.316], [7.988, 3.296, 11.914], [3.554, 5.613, 11.22], [5.148, 2.332, 9.056], [7.341, 6.294, 6.105], [0.371, 0.977, 8.92], [4.103, 2.601, 11.783], [2.229, 0.032, 10.624], [2.702, 7.331, 5.781], [9.688, 4.899, 7.767], [8.979, 2.593, 8.74], [5.714, 4.137, 5.688], [2.012, 5.681, 10.792], [3.798, 4.182, 11.921], [6.883, 9.615, 15.508], [9.943, 1.676, 7.789], [3.897, 6.836, 12.213], [5.21, 1.019, 8.07], [3.739, 9.484, 12.512], [9.935, 1.039, 25.312], [1.871, 7.704, 17.003], [9.841, 2.149, 21.384], [1.186, 3.432, 23.296], [2.938, 4.85, 23.777], [1.185, 2.187, 24.884], [8.191, 7.432, 24.887], [4.655, 8.271, 21.21], [6.437, 4.851, 23.776], [8.112, 3.156, 21.068], [4.798, 4.296, 19.528], [8.17, 8.356, 21.267], [7.944, 7.038, 19.458], [4.423, 2.673, 18.144], [6.578, 9.943, 21.617], [8.197, 8.681, 23.304], [6.012, 3.424, 17.287], [1.187, 5.96, 23.496], [9.938, 10.096, 23.79], [1.189, 8.682, 23.303], [9.824, 5.699, 19.73], [4.87, 7.847, 16.946], [9.941, 8.728, 25.266], [2.937, 8.73, 25.26], [8.187, 2.185, 24.882], [2.935, 3.482, 25.252], [3.043, 0.993, 17.927], [7.763, 4.16, 17.351], [9.936, 3.481, 25.257], [4.686, 0.712, 23.493], [10.039, 9.862, 21.702], [9.766, 4.639, 21.586], [8.432, 9.728, 19.771], [2.88, 7.332, 21.098], [2.873, 0.3, 19.843], [10.04, 0.632, 20.032], [4.688, 5.964, 23.488], [0.327, 1.568, 18.153], [6.434, 3.481, 25.248], [6.272, 2.142, 21.044], [2.935, 10.098, 23.786], [6.67, 0.316, 19.793], [2.942, 6.287, 25.305], [9.987, 7.255, 21.15], [8.189, 0.708, 23.497], [8.297, 4.292, 19.36], [4.659, 9.742, 19.782], [0.583, 3.323, 15.827], [2.936, 1.042, 25.308], [10.445, 8.911, 15.912], [1.184, 0.71, 23.499], [4.684, 3.438, 23.293], [6.436, 10.099, 23.785], [6.336, 4.48, 21.632], [6.438, 6.288, 25.304], [4.067, 2.027, 20.166], [8.192, 3.432, 23.295], [8.189, 5.961, 23.493], [1.045, 3.408, 21.176], [5.418, 9.932, 16.765], [4.685, 2.187, 24.878], [4.69, 7.434, 24.883], [9.937, 6.286, 25.309], [9.938, 4.847, 23.781], [0.891, 4.556, 19.579], [1.188, 7.433, 24.888], [0.323, 6.419, 15.389], [6.439, 8.73, 25.257], [2.896, 9.841, 21.699], [4.688, 8.686, 23.301], [6.434, 1.041, 25.306], [1.217, 8.411, 21.224], [0.207, 7.384, 18.718], [4.816, 3.519, 21.108], [1.506, 2.034, 16.882], [6.444, 7.427, 21.57], [3.234, 6.931, 14.685], [2.918, 3.298, 17.042], [3.06, 4.108, 21.604], [8.394, 3.228, 15.718], [9.482, 5.626, 17.458], [9.773, 3.281, 14.67], [8.537, 7.994, 16.874], [10.095, 4.853, 11.274], [1.17, 9.696, 19.639], [6.796, 5.934, 17.151], [3.296, 7.958, 16.006], [9.442, 4.771, 13.756], [1.516, 1.64, 20.482], [6.575, 7.271, 18.326], [8.574, 7.61, 13.881], [8.767, 9.665, 15.63], [10.258, 7.27, 17.005], [3.725, 9.685, 15.6], [1.552, 0.835, 15.708], [10.14, 2.097, 13.409], [5.248, 7.01, 19.396], [8.214, 1.669, 19.588], [5.702, 0.99, 17.963], [9.184, 10.269, 13.928], [6.598, 9.125, 18.213], [9.948, 6.444, 13.902]]}, "run_times": ["melt and quench of 2 cells with the learned potential PET-MAD, 64 runs (174 atoms): 3,781 to 7,024 s each on 4 vCPUs (AMD EPYC, Intel Xeon).", "r²SCAN relaxation, 128 runs (174 atoms): 132 to 1,080 s each on 16 vCPUs (AMD EPYC, Intel Xeon).", "HSE06 single point, 3 runs (174 atoms): 662 to 1,084 s each on 16 vCPUs (AMD EPYC, Intel Xeon)."]}